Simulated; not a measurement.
{"formula": "Sr3CoRuO6", "space_group": "C2/c", "property": "relaxed structure and formation energy", "method": {"name": "r²SCAN+U (U = 2.3 eV on Co)", "program": "dft", "known_error": "On oxides and halides with a U in our tests, it missed measured formation enthalpies by 0.03 eV per atom and volumes by 1% on average."}, "notes": ["A learned potential took the relaxation's first steps, and DFT finished it. No distortion of lower symmetry was looked for, except any that an order of spins or orbitals brings, so the crystal may be unstable against one.", "The hull is built from a list of measured and predicted phases of these elements, in the same method. Most of those were relaxed by a learned potential and then loosely by DFT, which in a few left the potential's cell as it was.", "The energies of the metals with a U, and of O₂, F₂ and Cl₂, each have a shift that is fitted to measured formation enthalpies.", "A label such as Sr1 counts that element's sites, in the structure's order.", "Our list of phases has no other structure of this formula, so none was compared.", "The relaxed crystal is itself among the listed phases, one from the Materials Project.", "Its gap is called direct or indirect in the zone of the magnetic cell, which is twice as large as the crystal's primitive cell and folds its bands.", "The calculation leaves out spin–orbit coupling, which is strong on Ru, and can change or remove the moments, and with them the order and any gap.", "r²SCAN+U can choose the wrong magnetic order, or give one to a crystal that really has none.", "With a U, an order of the d orbitals can distort a crystal far more than it really does."], "caution": "Some of these results are doubtful; see the notes after them.", "structure": {"cell": {"a": 9.116, "b": 9.638, "c": 6.794, "beta": 92.68}, "sites": [["Sr", "4e", 0, 0.1148, 0.25], ["Sr", "8f", 0.1832, 0.4323, 0.3897], ["Co", "4e", 0, 0.7637, 0.25], ["Ru", "4c", 0.25, 0.25, 0], ["O", "8f", 0.0695, 0.3484, 0.0544], ["O", "8f", 0.1224, 0.0868, 0.9082], ["O", "8f", 0.2145, 0.3141, 0.7142]], "relaxed_in": "r²SCAN+U (U = 2.3 eV on Co)", "before_relaxation": {"source": "a calculated one from the Materials Project", "space_group": "R-3c", "cell": {"a": 9.744, "c": 11.166}, "sites": [["Sr", "18e", 0.3627, 0, 0.25], ["Co", "6a", 0, 0, 0.25], ["Ru", "6b", 0, 0, 0], ["O", "36f", 0.0279, 0.1764, 0.3885]]}}, "values": {"formation_energy_eV_per_atom": -2.357, "energy_above_hull_meV_per_atom": 0, "band_gap_eV": 0.7, "gap_is_direct": false, "least_direct_gap_eV": 0.76, "density_g_per_cm3": 5.78, "volume_Å3_per_atom": 13.55, "magnetic_order": "antiferromagnetic", "kind_of_order_is_decided_in_this_method": true, "net_moment_μB_per_formula_unit": 0.0, "dimensions_of_bonding": 3, "is_polar": false, "nearest_neighbours_Å": {"Ru–O": 1.95, "Co–O": 2.09, "Sr–O": 2.46}, "neighbours": {"Sr1 and Sr2": "8 O at 2.46 to 2.76 Å", "Co": "6 O (2 at 2.09, 2 at 2.12 and 2 at 2.39 Å) [distorted CoO₆ trigonal prism]", "Ru": "6 O (2 at 1.95, 2 at 2.04 and 2 at 2.05 Å) [RuO₆ octahedron, angles 83 to 97°]", "O1": "1 Ru at 1.95 Å, 1 Co at 2.39 Å and 4 Sr at 2.49 to 2.70 Å", "O2 and O3": "1 Ru at 2.04 to 2.05 Å, 1 Co at 2.09 to 2.12 Å (Ru–O–Co 84 to 85°) and 4 Sr at 2.46 to 2.76 Å"}, "shortest_distances_of_other_pairs_Å": {"Co–Ru": 2.78, "Sr–Ru": 3.18, "Sr–Co": 3.38, "Sr–Sr": 3.55}, "lowest_mixture_of_other_formulas": [{"formula": "Sr6CoRu2O12", "space_group": "C2/m", "share_of_atoms": 0.955, "formation_energy_eV_per_atom": -2.464, "structure_is_by_analogy": true}, {"formula": "Co", "share_of_atoms": 0.045}], "energy_above_that_mixture_meV_per_atom": -5}, "notes_on_the_results": {"notes": ["The crystal's relaxation began in space group R-3c with 22 atoms in the primitive cell, and didn't keep that symmetry.", "The formation energy is relative to fcc Sr (ferromagnetic in r²SCAN+U, unlike the real metal; the moments lower it by about 8 meV per atom), Co's fitted energy, hcp Ru and O₂'s fitted energy.", "The lowest calculated mixture of competing phases rests on the fitted energy of Co, with which that metal's compounds are usually off by 0.1 eV for each of its atoms, and seldom by over 0.3. Alloys and other metal-rich compounds of Co are left out in r²SCAN+U, and one of them might lower the mixture.", "Occupations of the d shells' natural orbitals, out of 1 for each spin, with U = 2.3 eV on Co: Co, majority 1.00 × 4, 0.99 and minority 0.99, 0.95, 0.14, 0.13, 0.06.", "The electrons with a U may settle in several states, and this is the lowest that a search found in this cell. The orbitals with a U have less symmetry than the starting structure, and the atoms were free to follow.", "The crystal has moments on Ru, which has no U, and in our tests on such compounds the gap in r²SCAN+U was typically a third of HSE06's."]}, "run_times": {"relaxation_and_ground_state": ["r²SCAN+U single point, 10 runs (22 atoms): from 24 s (75 k-points, light settings) to 6.9 min (32 k-points, spin-polarised) on 4 vCPUs, summing to 28 min.", "r²SCAN+U single point, 17 runs (spin-polarised): from 12 s (22 atoms, 75 k-points, light settings) to 2.5 min (44 atoms, 64 k-points) on 16 vCPUs, summing to 11 min.", "r²SCAN+U search for the lowest filling of the orbitals, 2 runs (22 atoms, spin-polarised, light settings): 2.2 min (12 k-points) and 9.1 min (3×3×3 k-mesh) on 4 vCPUs (AMD EPYC).", "r²SCAN+U search for the lowest filling of the orbitals (44 atoms, 6 k-points, spin-polarised, light settings): 13 s on 16 vCPUs (AMD EPYC).", "r²SCAN+U relaxation, 4 runs (spin-polarised): from 2.0 min (22 atoms, 80 k-points, 7 steps) to 9.4 min (22 atoms, 128 k-points, 22 steps) on 16 vCPUs (AMD EPYC), summing to 24 min.", "r²SCAN+U single point with band energies, 2 runs (44 atoms, 64 k-points, spin-polarised): 95 s (bands at 22 k-points) and 3.3 min (bands at 128 k-points) on 16 vCPUs (AMD EPYC).", "Together these used 14 vCPU-hours."]}}